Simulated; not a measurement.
{"formula": "La4SiAsSe2", "space_group": "P2/m", "property": "electric field gradients and quadrupole couplings", "method": {"name": "r²SCAN+rVV10", "program": "dft", "known_error": "In our tests on 74 crystals, 83 quadrupole couplings of various elements lay typically 10% from the measured ones, and within 25% four times in five, though small ones can be far off."}, "notes": ["The gradients are for atoms at rest. Vzz is the tensor's principal value of largest size. A coupling is the size of eQVzz/h, for the isotope's tabulated quadrupole moment Q (Stone, IAEA, INDC(NDS)-0833, 2021). A site's number counts its element's sites in the structure's order."], "caution": "Some of these results are doubtful; see the notes after them.", "structure": {"cell": {"a": 7.544, "b": 4.353, "c": 7.548, "beta": 109.47}, "sites": [["La", "2m", 0.2506, 0, 0.7607], ["La", "2n", 0.2448, 0.5, 0.2402], ["Si", "1a", 0, 0, 0], ["As", "1e", 0.5, 0.5, 0], ["Se", "1f", 0, 0.5, 0.5], ["Se", "1g", 0.5, 0, 0.5]], "relaxed_in": "r²SCAN+rVV10", "starting_structure": "a calculated one from the Alexandria database"}, "values": {"sites": {"La1": {"Vzz_1e21_V_per_m2": -2.07, "asymmetry": 0.21, "isotope": "139La", "quadrupole_coupling_size_MHz": 10.3, "highest_NQR_line_MHz": 2.2}, "La2": {"Vzz_1e21_V_per_m2": 2.15, "asymmetry": 0.42, "isotope": "139La", "quadrupole_coupling_size_MHz": 10.7, "highest_NQR_line_MHz": 2.25}, "Si": {"Vzz_1e21_V_per_m2": 0.31, "asymmetry": 0.23}, "As": {"Vzz_1e21_V_per_m2": 1.49, "asymmetry": 0.48, "Vzz_axis": "at 55° to its shortest bond (to La)", "isotope": "75As", "quadrupole_coupling_size_MHz": 11.2, "highest_NQR_line_MHz": 5.83}, "Se1": {"Vzz_1e21_V_per_m2": -2.02, "asymmetry": 0.02}, "Se2": {"Vzz_1e21_V_per_m2": -1.92, "asymmetry": 0.36}}}, "ground_state": {"method": "r²SCAN+rVV10", "program": "dft", "energy_above_hull_meV_per_atom": 8, "magnetic_order": "none"}, "notes_on_the_results": {"notes": ["By Löwdin's projections, As's p orbital along the axis of Vzz holds 1.33 electrons, and the two across it 1.32 each on average. These counts move charge from anions to cations, so they compare only between sites with like neighbours, and to about 0.03 electron. In our tests an imbalance of under 0.2 electron followed the gradient poorly.", "At La1, La2, Si, Se1 and Se2, a coarser mesh of k-points may change the gradient by up to a quarter, or by 0.04 × 10²¹ V/m² where it is small."]}, "run_times": {"this_property": ["r²SCAN+rVV10 single point with electric field gradients, 2 runs (8 atoms): 25 s (864 k-points) and 39 s (1,760 k-points) on 16 vCPUs (AMD EPYC).", "r²SCAN+rVV10 single point (8 atoms, 384 k-points): 20 s on 16 vCPUs (AMD EPYC).", "Together these used 22 vCPU-minutes."]}}